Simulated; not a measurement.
{"formula": "Ca3GeO", "space_group": "Pm-3m", "property": "point defect", "of": {"defect": "As on Ge's site"}, "method": {"name": "r²SCAN supercell at one k-point, searched from several starting structures in PBEsol, relaxed in VASP, given its energies by single points in our DFT code, corrected for its size, and set against HSE06's band edges", "program": "VASP 6.6.1 for the supercells' structures, with our DFT code for their energies, our DFT code for the band edges and the permittivity, and pydefect 0.10.1 for the correction", "known_error": "Twenty donors' levels were 0.15 eV from measured ones on average, but the seven deeper than 0.1 eV were 0.4 off and the worst 1.4; formation energies were 0.5 eV off for Schottky and Frenkel pairs, nearly all in halides, and a like calculation of neutral oxygen vacancies was 0.8 eV off. All those tests but the oxygen vacancies' had VASP's energies for the supercells, and not our DFT code's. The cells weren't relaxed again in our DFT code, which would usually change the energies only slightly."}, "notes": ["O₂ is taken as no richer than at 1000 K and 1 bar, and all else is at 0 K.", "Only the nearest neighbours are listed, so longer bonds may be left out.", "The remaining notes are on the crystal's structure and ground state.", "A measured crystal that otherwise matches it is reported with a distortion to a lower symmetry, which the calculated one lacks."], "caution": "Some of these results are doubtful; see the notes after them.", "values": {"host_band_gap_eV": 0.49, "stable_charges": [1, 0], "further_charges_may_be_stable": true, "transition_levels": [{"charges": "+1/0", "above_valence_band_eV": 0.48, "below_conduction_band_eV": 0.0, "kind": "shallow donor"}], "formation_energy_with_fermi_level_at_valence_band_top_eV": {"+1": 0.13, "0": 0.61}, "formation_energy_with_fermi_level_in_mid_gap_eV": 0.37, "growth_for_these_energies": {"favours_the_defect": "most", "chemical_potentials_from_elements_at_0_K_eV": {"As": -3.62, "Ge": -2.27}, "in_equilibrium_with": ["elemental Ca", "solid CaO from the Materials Project", "solid Ca₄As₂O from the Materials Project"]}}, "structure": {"cell": {"a": 4.705}, "sites": [["Ca", "3c", 0, 0.5, 0.5], ["Ge", "1a", 0, 0, 0], ["O", "1b", 0.5, 0.5, 0.5]], "relaxed_in": "r²SCAN", "starting_structure": "a calculated one from the Materials Project"}, "ground_state": {"method": "r²SCAN", "program": "our DFT code", "energy_above_hull_meV_per_atom": 0, "magnetic_order": "none"}, "notes_on_the_results": {"notes": ["Charges from +1 to −1 were calculated, in a supercell of 50 atoms whose images lie 10.5 Å apart. There, at one mean-value k-point, away from Γ, VASP relaxed seven defect structures with PBEsol, and then, with r²SCAN, the best at each charge that the defect held. A relaxation stops, often at its first step in the second functional, once it is predicted to gain under 4 meV more in the first or 8 meV in the second, and that gain is counted. One that runs out of steps may have up to 50 meV left. The size correction (after Kumagai and Oba) uses a static permittivity of 31, from our DFT code's perturbation theory with r²SCAN. That functional gives this crystal a direct gap of only 0.24 eV, so the permittivity is a rough one, from a coarse k-mesh that avoids the points of high symmetry.", "Aligned by the mean electrostatic potential, HSE06's valence-band top lies 0.14 eV below r²SCAN's, and its conduction-band bottom 0.12 eV above r²SCAN's, whose gap is 0.23 eV with the supercell's settings. Unless it is said below, a deep level stays put while those edges move, so its depth changes by that edge's shift.", "The formation energies and levels are from single points in our DFT code with r²SCAN, at the same k-point, on the structures that VASP relaxed: the perfect cell's and the defect's at a charge of +1. The elements' energies are our DFT code's too, as the chemical potentials are. The structures, the spins, the orbitals that decide which states count and the band masses are VASP's. So are r²SCAN's own gap and band edges above.", "The level (+1/0) is shallow: no deeper state of its electron was found by a search that began in PBEsol, and a hydrogen-like model with a calculated band mass of 0.17 free-electron masses binds it by under 0.01 eV.", "At a charge of +1, it has 12 Ca at 3.36 Å and 8 O at 4.06 Å, where Ge had 12 Ca at 3.33 Å and 8 O at 4.07 Å.", "At a charge of −1 each of the search's usual starting structures that settled in PBEsol left the extra electrons in its conduction band, which lies too low, or just below it, in an orbital that reaches far from the defect. In the perfect supercell, the best of nine other k-points puts the lowest empty level 0.41 eV higher than the usual one does. So three distorted starting structures were relaxed again at that k-point, whose total energies can't be set against the usual one's. None gave a settled structure with those electrons localised below the usual k-point's conduction band. A DX centre isn't ruled out.", "Another form of this crystal is 2 meV per atom lower, so this one may be unstable to a distortion that this supercell can't hold.", "The remaining notes are on the crystal's structure and ground state.", "In r²SCAN, a gap as narrow as this crystal's is often half the real one, or less."]}, "run_times": {"this_property": ["Our DFT code, r²SCAN single point, 3 runs: from 4 s (5 atoms, 5×5×5 k-mesh) to 72 s (50 atoms, 1 k-point, charged cell) on 4 vCPUs, summing to 1.9 min.", "Our DFT code, HSE06 single point (5 atoms, 128 k-points): 9 s on 16 vCPUs (AMD EPYC).", "Our DFT code, HSE06 single point with band energies (5 atoms, 128 k-points, bands at 2 k-points): 20 s on 16 vCPUs (AMD EPYC).", "Our DFT code, r²SCAN single point with band energies (5 atoms, 256 k-points, bands at 4 k-points): 6 s on 4 vCPUs (AMD EPYC).", "Our DFT code, r²SCAN DFPT permittivity and Born charges with their ground state (5 atoms, 5×5×5 k-mesh): 36 s on 4 vCPUs (AMD EPYC).", "Our DFT code, r²SCAN DFPT Γ-point phonons with their ground state (5 atoms, 5×5×5 k-mesh): 2.2 min on 4 vCPUs (AMD EPYC).", "pydefect, finite-size charge corrections, 6 runs: 2 to 3 s each on 4 vCPUs (AMD EPYC), summing to 15 s.", "Its runs, timed or not, include those on the perfect crystal, and any on an element, but not those behind its hull of competing phases."]}}